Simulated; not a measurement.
{"reaction": "Sb(OEt)3 + HF → SbF(OEt)2 + EtOH", "what": "Exchange of OEt in triethoxoantimony with HF, in the gas", "ligands": {"OEt": "ethoxo"}, "about": "Each species is calculated as one uncharged molecule in vacuum, in its lowest form found, whatever its form in a real solid, liquid or vapour. Molecules are chosen to fill series, and some have never been made.", "series": ["Exchange of OEt in M(OEt)3 with HF, in the gas", "Exchange of X in SbX3 with HF, in the gas", "Exchange of OEt in Sb(OEt)3 with a co-reactant, in the gas"], "method": {"program": "The DFT code, in Gaussian basis sets, with all electrons and scalar relativity (X2C).", "structures": "Shapes, conformers and spins were searched with the learned potential OrbMol-v2. The lowest few of each spin were then relaxed in PBE0-D3(BJ), which also gave the harmonic vibrations. That used x2c-TZVPPall on C and H, and the energies' basis on other atoms.", "energies": "Single points on those structures, each with a search for lower electronic states, in x2c-TZVPPall (quadruple zeta from K on) with added diffuse functions, and with no counterpoise correction. Open shells are unrestricted, and so is a singlet where that lowers it. Each species has the spin that is lowest in ωB97M-V, which is the main method. ωB97M(2) is a double hybrid.", "CCSD(T)": "On restricted Hartree–Fock orbitals, in x2c-TZVPPall, plus MP2's change on going to x2c-QZVPPall with added diffuse functions. Hf to Hg instead have cc-pwCVTZ-PP and cc-pwCVQZ-PP, with core potentials. The valence is correlated, with any shells just under it, and the rest is frozen. It isn't extrapolated to a complete basis.", "thermal_terms": "An ideal gas at 1 bar, of rigid rotors with PBE0-D3(BJ)'s unscaled harmonic vibrations. The entropy of modes under about 100 cm⁻¹ is damped by Grimme's formula. Only one conformer counts, so entropies and free energies of floppy molecules are rough. All the methods share these terms, and the spin–orbit shift.", "charges_and_bond_orders": "Intrinsic charges and spin populations come from the DFT code's own form of intrinsic atomic orbitals, and bond orders are Wiberg–Mayer indices in similar orbitals.", "spin_orbit_coupling": "Its shift is that of self-consistent two-component PBE0, in a triple-zeta basis with spin–orbit core potentials on heavy atoms. A light degenerate radical has its first-order lowering instead, and a free F, Cl or Br atom has its hydride's shift plus that lowering (an atom's from the DFT code's built-in PBE atom)."}, "check_against_measurements": "This reaction counts as unchecked, as the check had too few cases like it. On 30 measured exchange enthalpies (nearly all the mean, per ligand, of replacing all of a centre's halides, methyls or hydrides with HF or water), ωB97M-V is off by a mean of 5 kJ/mol (11%), and passes the marks that were set beforehand.", "check_of_the_search": "Of 139 random reactions that were searched again, with 2.5 times the effort and other random starts, 0 of 263 species and 2 of 32 saddles came out over 4 kJ/mol lower. The largest fall in a barrier was 41 kJ/mol (13%). The reaction enthalpies moved by a mean of 0.1 kJ/mol (0.04%). That leaves out 1 whose repeat hadn't ended.", "products_less_reactants": {"enthalpy_at_298_K_kJ_per_mol": {"ωB97M-V": -39.1, "PBE0-D3(BJ)": -37.1, "r²SCAN-D4": -40.3, "ωB97M(2)": -35.5, "CCSD(T)": -28.7}, "agreement": "The 5 values agree on its sign. They span 12 kJ/mol, or 30% of ωB97M-V's.", "its_parts_kJ_per_mol": {"ωB97M-V electronic energy": -42.4, "spin–orbit shift": 0.2, "PBE0-D3(BJ) zero-point energy": 6.7, "heating to 298 K": -3.5}, "PBE0-D3(BJ)_entropy_at_298_K_J_per_mol_K": 31, "ωB97M-V_Gibbs_energy_at_1_bar_kJ_per_mol": {"298 K": -48, "500 K": -56, "700 K": -64}, "D3(BJ)_dispersion's_part_of_PBE0's_value_kJ_per_mol": 11.0}, "barrier": {"path": "One step, in the reactant's spin, in which one molecule of the co-reactant binds to the centre, and passes a hydrogen to the leaving ligand's donor atom. No other mechanism was searched, and one may be faster. Any complex of the two reactants isn't calculated here. Where a Lewis acid meets a base such as NH3 or H2O, the barrier from their complex can be higher by 100 kJ/mol or more.", "search": "It's the lowest found in 48 tries with the learned potential OrbMol-v2, refined in PBE0-D3(BJ). Only the potential's own saddle, which lies close by, was followed downhill to both sides.", "check_against_measurements": "This kind of step is unchecked, as the check had no such case. A check on 9 measured activation energies (of β-hydride elimination from alkyls of B, Al and Ga, and of the decay of SiH4, Si2H6 and GeH4) missed its marks, as only 5 gave a saddle in PBE0. With ωB97M-V added for such saddles, 9 of the same cases give one, and ωB97M-V is off by a mean of 10 kJ/mol (6.3%), and most on Si2H6, whose saddle lies under its products. Its changes between like molecules are 83% off, and too few are clear for a verdict.", "notes": ["The saddle lies below the separate reactants, which first bind to each other."], "from_the_separate_reactants_to_the_saddle_without_tunnelling": {"enthalpy_at_298_K_kJ_per_mol": {"ωB97M-V": -16.6, "PBE0-D3(BJ)": -19.6, "r²SCAN-D4": -29.9, "ωB97M(2)": -11.8, "CCSD(T)": -7.1}, "agreement": "The 5 values agree on its sign. They span 23 kJ/mol, or 137% of ωB97M-V's.", "its_parts_kJ_per_mol": {"ωB97M-V electronic energy": -15.5, "spin–orbit shift": 0.1, "PBE0-D3(BJ) zero-point energy": 4.7, "heating to 298 K": -6.0}, "PBE0-D3(BJ)_entropy_at_298_K_J_per_mol_K": -156, "ωB97M-V_Gibbs_energy_at_1_bar_kJ_per_mol": {"298 K": 30, "500 K": 62, "700 K": 95}, "D3(BJ)_dispersion's_part_of_PBE0's_value_kJ_per_mol": -5.1}, "saddle_in_PBE0-D3(BJ)": {"imaginary_wavenumber_cm⁻¹": 291, "breaking": [{"bond": "F–H", "length_Å": 1.246, "order": 0.3}, {"bond": "Sb–O", "length_Å": 2.144, "order": 0.44}], "forming": [{"bond": "O–H", "length_Å": 1.109, "order": 0.51}, {"bond": "Sb–F", "length_Å": 2.374, "order": 0.2}], "moving_hydrogen's_intrinsic_charge_e": 0.4, "centre's_intrinsic_charge_e": 1.5, "atoms_Å": "Sb 0.000 0.000 0.000; C -1.977 -2.909 -1.616; C -0.520 -2.517 -1.537; O -0.220 -1.913 -0.291; H -2.240 -3.575 -0.792; H -2.609 -2.021 -1.565; H -2.182 -3.427 -2.556; H 0.116 -3.404 -1.628; H -0.269 -1.845 -2.364; C -1.182 1.928 -3.175; C -1.686 1.722 -1.767; O -1.356 0.419 -1.304; H -1.505 2.901 -3.553; H -1.570 1.154 -3.839; H -0.093 1.896 -3.199; H -1.273 2.492 -1.110; H -2.777 1.799 -1.735; C 3.607 -0.762 -2.502; C 2.768 -0.776 -1.249; O 1.569 -0.031 -1.460; H 3.898 0.256 -2.765; H 3.052 -1.190 -3.338; H 4.515 -1.349 -2.351; H 2.472 -1.794 -0.986; H 3.320 -0.353 -0.403; F 1.076 2.013 -0.652; H 1.604 1.058 -1.255"}}, "rates": {"method": "Transition-state theory for this one path, with no tunnelling or recrossing, for a free precursor molecule in 100 Pa of the co-reactant. It's capped where the step or its reverse would outrun the collisions of hard spheres 5 Å across. Where the two bind by over about 90 kJ/mol, most of the precursor can be held as their complex, and reacts more slowly than this. It's the forward rate alone, in the high-pressure limit, so a small molecule at a reactor's pressure can be far slower, and a surface far faster. The rates aren't checked against measurements, and an error of 10 kJ/mol changes one 8-fold at 300 °C. The methods share their entropies, whose error can be tenfold too, and isn't in the spread.", "200 °C": {"log10_of_the_rate_per_s": {"ωB97M-V": 3.6, "PBE0-D3(BJ)": 3.9, "r²SCAN-D4": 5.1, "ωB97M(2)": 3.1, "CCSD(T)": 2.6}, "spread_across_methods_in_powers_of_ten": 2.5, "in_ωB97M-V": {"set_by": "the saddle", "ΔH_kJ_per_mol": -18, "log10_of_the_prefactor_of_exp(−ΔH/RT)_per_s": 1.6}}, "300 °C": {"log10_of_the_rate_per_s": {"ωB97M-V": 3.3, "PBE0-D3(BJ)": 3.6, "r²SCAN-D4": 4.5, "ωB97M(2)": 2.9, "CCSD(T)": 2.5}, "spread_across_methods_in_powers_of_ten": 2.1, "in_ωB97M-V": {"set_by": "the saddle", "ΔH_kJ_per_mol": -19, "log10_of_the_prefactor_of_exp(−ΔH/RT)_per_s": 1.6}}, "400 °C": {"log10_of_the_rate_per_s": {"ωB97M-V": 3.1, "PBE0-D3(BJ)": 3.4, "r²SCAN-D4": 4.2, "ωB97M(2)": 2.8, "CCSD(T)": 2.4}, "spread_across_methods_in_powers_of_ten": 1.8, "in_ωB97M-V": {"set_by": "the saddle", "ΔH_kJ_per_mol": -19, "log10_of_the_prefactor_of_exp(−ΔH/RT)_per_s": 1.7}}}, "species": [{"species": "Sb(OEt)3", "name": "triethoxoantimony", "formula": "C6H15O3Sb", "spin": "singlet", "starts_relaxed": {"by the learned potential": 48, "by DFT, until clearly higher": 3}, "in_PBE0-D3(BJ)": {"bonds_to_the_centre": [{"ligand": "OEt", "count": 1, "distances_Å": {"Sb–O": 1.95}, "bond_order": 0.75, "relaxed_force_constant_N_per_m": 307, "ligand's_intrinsic_charge_e": -0.49}, {"ligand": "OEt", "count": 1, "distances_Å": {"Sb–O": 1.936}, "bond_order": 0.78, "relaxed_force_constant_N_per_m": 326, "ligand's_intrinsic_charge_e": -0.47}, {"ligand": "OEt", "count": 1, "distances_Å": {"Sb–O": 1.96}, "bond_order": 0.72, "relaxed_force_constant_N_per_m": 300, "ligand's_intrinsic_charge_e": -0.49}], "angles_degrees": {"O–Sb–O": [93, 96, 101]}, "centre's_charge_e": {"intrinsic": 1.45, "Bader": 1.91}, "dipole_moment_D": 1.33, "highest_filled_level_eV": -7.47, "orbital_gap_eV": 6.8, "zero_point_energy_kJ_per_mol": 552.6, "entropy_at_298_K_J_per_mol_K": 515, "strongest_harmonic_infrared_bands_[cm⁻¹,km/mol]": [[613, 88], [932, 81], [1091, 306], [1127, 78], [1136, 145]], "atoms_Å": "Sb 0.000 0.000 0.000; C -0.386 -4.102 -1.075; C -0.678 -2.628 -1.218; O -0.157 -1.942 -0.096; H 0.690 -4.277 -1.029; H -0.835 -4.493 -0.160; H -0.792 -4.656 -1.924; H -0.234 -2.245 -2.145; H -1.760 -2.461 -1.285; C -1.967 1.891 -2.707; C -2.095 0.525 -2.075; O -1.714 0.558 -0.707; H -2.329 1.869 -3.737; H -0.922 2.206 -2.717; H -2.550 2.627 -2.151; H -3.135 0.184 -2.102; H -1.493 -0.196 -2.635; C 2.375 -0.399 -3.487; C 2.122 -0.428 -1.999; O 0.892 0.218 -1.732; H 2.407 0.630 -3.849; H 1.580 -0.924 -4.020; H 3.327 -0.880 -3.724; H 2.102 -1.466 -1.643; H 2.940 0.080 -1.471"}}, {"species": "HF", "name": "hydrogen fluoride", "formula": "HF", "smiles": "F", "spin": "singlet"}, {"species": "SbF(OEt)2", "name": "diethoxofluoroantimony", "formula": "C4H10FO2Sb", "spin": "singlet", "starts_relaxed": {"by the learned potential": 36, "by DFT, until clearly higher": 3}, "in_PBE0-D3(BJ)": {"bonds_to_the_centre": [{"ligand": "F", "count": 1, "distances_Å": {"Sb–F": 1.921}, "bond_order": 0.59, "relaxed_force_constant_N_per_m": 339, "ligand's_intrinsic_charge_e": -0.61}, {"ligand": "OEt", "count": 2, "distances_Å": {"Sb–O": 1.931}, "bond_order": 0.79, "relaxed_force_constant_N_per_m": 337, "ligand's_intrinsic_charge_e": -0.47}], "angles_degrees": {"F–Sb–O": [95], "O–Sb–O": [102]}, "centre's_charge_e": {"intrinsic": 1.54, "Bader": 1.99}, "dipole_moment_D": 0.78, "highest_filled_level_eV": -7.94, "orbital_gap_eV": 6.94, "zero_point_energy_kJ_per_mol": 373.7, "entropy_at_298_K_J_per_mol_K": 450, "strongest_harmonic_infrared_bands_[cm⁻¹,km/mol]": [[590, 83], [615, 109], [1085, 169], [1103, 147], [1130, 156]], "atoms_Å": "Sb 0.000 0.000 0.000; F 0.287 0.821 -1.713; C -2.577 -2.290 -2.394; C -2.296 -1.024 -1.624; O -1.289 -1.281 -0.655; H -2.889 -3.088 -1.719; H -1.685 -2.620 -2.928; H -3.373 -2.122 -3.123; H -3.203 -0.682 -1.111; H -1.979 -0.230 -2.307; C -2.304 3.488 0.488; C -2.126 2.105 -0.089; O -1.138 1.413 0.661; H -2.591 3.432 1.538; H -1.375 4.056 0.415; H -3.082 4.028 -0.056; H -1.834 2.170 -1.142; H -3.068 1.549 -0.037"}}, {"species": "EtOH", "name": "ethanol", "formula": "C2H6O", "smiles": "CCO", "spin": "singlet"}], "run_times": ["search over shapes, conformers and spins, with the learned potential OrbMol-v2, 4 runs (2 to 25 atoms): 10 to 200 s each on 4 vCPUs (AMD EPYC).", "PBE0-D3(BJ) relaxations and vibrations, in the DFT code (25 atoms): 173 s on 16 vCPUs (AMD EPYC).", "single points in four functionals, with PBE0's charges and bond orders, in the DFT code, 2 runs (25 to 27 atoms): 76 to 79 s each on 16 vCPUs (AMD EPYC).", "PBE0-D3(BJ) relaxations and vibrations, in the DFT code, 2 runs (2 to 9 atoms): 4 to 13 s each on 4 vCPUs (AMD EPYC).", "single points in four functionals, with PBE0's charges and bond orders, in the DFT code, 2 runs (2 to 9 atoms): 9 to 28 s each on 4 vCPUs (AMD EPYC).", "PBE0-D3(BJ) relaxations and vibrations, in the DFT code (18 atoms): 198 s on 8 vCPUs (AMD EPYC).", "single points in four functionals, with PBE0's charges and bond orders, in the DFT code (18 atoms): 91 s on 8 vCPUs (AMD EPYC).", "PBE0 single points without and with spin–orbit coupling, in the DFT code, 3 runs (18 to 27 atoms): 9 to 16 s each on 8 vCPUs (AMD EPYC).", "CCSD(T) in a triple-zeta basis, and MP2 in a quadruple-zeta one, in the DFT code, 2 runs (25 to 27 atoms): 29 to 40 s each on one H200.", "PBE0 single points without and with spin–orbit coupling, in the DFT code, 2 runs (2 to 9 atoms): 3 to 4 s each on 4 vCPUs (AMD EPYC).", "CCSD(T) in a triple-zeta basis, and MP2 in a quadruple-zeta one, in the DFT code (2 atoms): 3 s on 4 vCPUs (AMD EPYC).", "CCSD(T) in a triple-zeta basis, and MP2 in a quadruple-zeta one, in the DFT code (18 atoms): 271 s on 16 vCPUs (AMD EPYC).", "CCSD(T) in a triple-zeta basis, and MP2 in a quadruple-zeta one, in the DFT code (9 atoms): 7 s on 8 vCPUs (AMD EPYC).", "search for the saddle point, with the learned potential OrbMol-v2 (27 atoms): 805 s on 4 vCPUs (AMD EPYC).", "PBE0-D3(BJ) saddle search and vibrations, in the DFT code (27 atoms): 95 s on 16 vCPUs (AMD EPYC)."]}